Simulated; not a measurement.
{"formula": "Sc4CoAu", "space_group": "C2/c", "property": "electric field gradients and quadrupole couplings", "method": {"name": "r²SCAN", "program": "dft", "known_error": "These runs use's own PAW data, which differ from the ground state's."}, "notes": ["The gradients are for atoms at rest. Vzz is the tensor's principal value of largest size. A coupling is the size of eQVzz/h, for the isotope's tabulated quadrupole moment Q (Stone, IAEA, INDC(NDS)-0833, 2021). A site's number counts its element's sites in the structure's order.", "Spin–orbit coupling is left out, which can move the gradients at and beside Au. In our tests it moved some heavy elements' by next to nothing, and Bi's in Bi₂Se₃ by over half.", "The remaining notes are on the crystal's structure and ground state.", "r²SCAN puts the magnetic metals Cr, Fe and Co too low in energy beside many of their compounds, so one that has been made can seem unstable, most of all where that element is among its competing phases."], "caution": "Some of these results are doubtful; see the notes after them.", "structure": {"cell": {"a": 7.976, "b": 11.403, "c": 5.545, "beta": 105.09}, "sites": [["Sc", "8f", 0.1056, 0.1664, 0.0411], ["Sc", "8f", 0.2047, 0.4228, 0.4047], ["Co", "4e", 0, 0.0017, 0.25], ["Au", "4e", 0, 0.6336, 0.25]], "relaxed_in": "r²SCAN", "starting_structure": "a calculated one from the Alexandria database"}, "values": {"sites": {"Sc1": {"Vzz_1e21_V_per_m2": -2.51, "asymmetry": 0.45, "isotope": "45Sc", "quadrupole_coupling_size_MHz": 13.3, "highest_NQR_line_MHz": 2.8}, "Sc2": {"Vzz_1e21_V_per_m2": -2.67, "asymmetry": 0.73, "isotope": "45Sc", "quadrupole_coupling_size_MHz": 14.2, "highest_NQR_line_MHz": 2.88}, "Co": {"Vzz_1e21_V_per_m2": 8.31, "asymmetry": 0.67, "isotope": "59Co", "quadrupole_coupling_size_MHz": 84.4, "highest_NQR_line_MHz": 17.2}, "Au": {"Vzz_1e21_V_per_m2": -20.4, "asymmetry": 0.3, "Vzz_axis": "towards a neighbouring Sc", "isotope": "197Au", "quadrupole_coupling_size_MHz": 270, "highest_NQR_line_MHz": 137}}}, "ground_state": {"method": "r²SCAN", "program": "dft", "energy_above_hull_meV_per_atom": 50, "magnetic_order": "none"}, "notes_on_the_results": {"notes": ["By Löwdin's projections in the DFT code, Au's d orbitals hold 9.56 electrons, and dxy + dx²−y² − (dxz + dyz)/2 − dz² is 0.00, with z along the axis of Vzz. These counts move charge from anions to cations, so they compare only between sites with like neighbours, and to about 0.03 electron. A positive imbalance makes Vzz more positive, but uneven p orbitals, which aren't counted, often outweigh it.", "The gradient at Au is less sure than the known error says. Those of linear gold(I) were 11 to 38% too small, and those of square-planar gold(III) up to 1.9 mm/s off, most of all where the measured one is near zero.", "At Sc1, Sc2 and Co, a coarser mesh of k-points may change the gradient by up to a quarter, or by 0.04 × 10²¹ V/m² where it is small."]}, "run_times": {"this_property": ["r²SCAN single point with electric field gradients (12 atoms, 810 k-points): 3.2 min on 4 vCPUs (Intel Xeon).", "r²SCAN single point with electric field gradients on a coarser k-mesh as a check (12 atoms, 441 k-points): 2.4 min on 4 vCPUs (Intel Xeon).", "r²SCAN single point (12 atoms, 441 k-points): 26 s on 16 vCPUs (AMD EPYC).", "Together these used 29 vCPU-minutes."]}}